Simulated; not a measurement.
{"material": "TiAl(101) on ZnO(11−20) (wurtzite structure)", "family": "metal films on ceramics with which they would react", "design": {"metal": "TiAl(101)", "substrate": "ZnO(11-20)"}, "interface": "TiAl(101) on ZnO(11−20) (wurtzite structure)", "metal_structure": "L1₀", "model": "A clean film on a clean face, at 0 K. It is strained to a common cell with at least six of its atoms to a layer, and never to a smaller one or a multiple of that, even where the two lattices match, so it usually meets the face at many different sites. The work of adhesion is the work to part them, or twice the metal's surface energy if that is less. The contact angle follows from it by the Young–Dupré equation.", "method": "r²SCAN+rVV10 with PAW at 450 eV, in the DFT code. The learned potential PET-MAD searched for the face's reconstruction and the film's placing, and DFT relaxed the lowest that it found, with the ceramic's lower half held and the film's outer layers rigid. There is no dipole correction. Each material's crystal and surface energy, and an insulator's band edges, were calculated once beforehand, and aren't among this design's timed runs.", "check_against_measurements": {"summary": "This method failed its check. On 45 pairs that would react, changes in the work of adhesion were 1.3 J/m² from those of liquid drops, mostly read at second hand, where 0.45 was allowed and predicting none gives 0.94. Under half of the large changes had the right sign. The drops' works were divided by 0.78, for temperature. A real drop lies on the products of its reaction, while this film lies on the unreacted crystal. The angle was not scored, and the height and any barrier are unchecked.", "properties": {}}, "warnings": ["A barrier below about 1 eV may be no barrier at all, since r²SCAN's Fermi level stops near its own conduction edge, which lies up to 0.8 eV below HSE06's.", "The film is perfectly ordered, and none of its elements is let gather at a face. Its contact angle is only formal."], "caution": "Some of these results are doubtful; see the notes after them.", "work_of_adhesion_J_per_m2": 2.28, "work_to_part_J_per_m2": 2.28, "work_to_part_before_sides_relax_J_per_m2": 3.44, "work_to_part_by_PET_MAD_J_per_m2": 1.95, "given_back_as_sides_relax_J_per_m2": {"film": 0.35, "ceramic": 0.81}, "contact_angle_degrees": 84, "metal_surface_energy_J_per_m2": 2.05, "ceramic_surface_energy_mean_of_both_faces_J_per_m2": 1.36, "first_layer_above_highest_ceramic_atom_angstrom": 2.01, "first_layer_to_nearest_ceramic_atom": {"Al–Zn": {"least_angstrom": 2.48, "mean_angstrom": 2.59, "film_atoms": 4, "film_atoms_near_the_least": 4, "near_means_within_angstrom": 0.35}, "Al–O": {"least_angstrom": 1.85, "mean_angstrom": 2.68, "film_atoms": 4, "film_atoms_near_the_least": 2, "near_means_within_angstrom": 0.35}, "Ti–Zn": {"least_angstrom": 2.62, "mean_angstrom": 2.69, "film_atoms": 4, "film_atoms_near_the_least": 4, "near_means_within_angstrom": 0.35}, "Ti–O": {"least_angstrom": 1.89, "mean_angstrom": 2.74, "film_atoms": 4, "film_atoms_near_the_least": 2, "near_means_within_angstrom": 0.35}}, "in_the_top_angstrom_of_a_cell_of_the_bare_face": "2 O and 2 Zn", "area_angstrom2": 58.0, "film_principal_strains": [0.0656, -0.0161], "angle_as_laid_between_film_shortest_in_plane_bond_and_face_shortest_repeat_degrees": 28.3, "k_mesh": [5, 3, 1], "electron_barrier_with_HSE06_edges_eV": -0.13, "ceramic_HSE06_gap_on_its_mesh_eV": 2.56, "barrier_range_over_the_middle_atoms_eV": 0.17, "barrier_definition": "The bulk's HSE06 conduction edge, lined up on the electrostatic potential at the slab's middle atoms, less the slab's r²SCAN+rVV10 Fermi level. The range is the span of those atoms' line-ups. That span is between single sites of a thin, relaxed slab, and isn't the mean's error. In 173 test designs the innermost atoms alone moved the mean by at most about 0.25 eV.", "bulk_HSE06_and_r2SCAN_edges_seconds_on_16_CPUs": 14, "crystals": ["TiAl is indexed in P4/mmm, with a = 2.806 Å, c = 4.057 Å, as DFT relaxed it. It started from the Materials Project's entry mp-1953, which PET-MAD relaxed first."], "structure_relaxed_by_PET_MAD": {"cell_angstrom": [[-5.586, 0.0, 0.0], [0.0, -10.391, 0.0], [0.0, 0.0, 28.138]], "elements": ["Zn", "Zn", "Zn", "Zn", "O", "O", "O", "O", "Zn", "Zn", "Zn", "Zn", "O", "O", "O", "O", "Zn", "Zn", "Zn", "Zn", "O", "O", "O", "O", "Zn", "Zn", "O", "O", "Zn", "Zn", "O", "O", "Zn", "Zn", "O", "O", "Zn", "Zn", "O", "O", "Zn", "Zn", "Zn", "Zn", "O", "O", "O", "O", "Ti", "Ti", "Ti", "Ti", "Al", "Al", "Al", "Al", "Ti", "Ti", "Ti", "Ti", "Al", "Al", "Al", "Al", "Ti", "Ti", "Ti", "Ti", "Al", "Al", "Al", "Al", "Ti", "Ti", "Ti", "Ti", "Al", "Al", "Al", "Al"], "positions_angstrom": [[-3.511, -0.114, 5.737], [-3.511, -5.309, 5.737], [-2.074, -2.711, 5.732], [-2.074, -7.906, 5.732], [-3.763, -1.941, 5.5], [-3.763, -7.137, 5.5], [-1.825, -4.538, 5.5], [-1.825, -9.733, 5.5], [-0.907, -10.369, 7.08], [-0.907, -5.173, 7.08], [-4.68, -2.575, 7.082], [-4.68, -7.77, 7.082], [-0.948, -1.95, 7.118], [-0.948, -7.146, 7.118], [-4.639, -4.547, 7.119], [-4.639, -9.743, 7.119], [-3.724, -0.002, 8.748], [-3.724, -5.197, 8.748], [-1.862, -2.6, 8.748], [-1.862, -7.795, 8.748], [-3.724, -1.973, 8.748], [-3.724, -7.169, 8.748], [-1.862, -4.571, 8.748], [-1.862, -9.767, 8.748], [-0.946, -0.033, 10.333], [-0.918, -5.186, 10.337], [-0.921, -2.002, 10.387], [-0.922, -7.166, 10.37], [-4.637, -2.614, 10.348], [-4.653, -7.804, 10.333], [-4.633, -4.589, 10.401], [-4.676, -9.779, 10.384], [-3.787, -10.426, 11.989], [-3.716, -5.197, 12.016], [-3.679, -1.993, 11.979], [-3.705, -7.186, 11.975], [-1.806, -2.607, 12.026], [-1.848, -7.81, 11.943], [-1.843, -4.589, 11.999], [-1.927, -9.777, 11.948], [-1.175, 0.035, 13.598], [-1.037, -5.125, 13.643], [-4.427, -2.576, 13.661], [-4.473, -7.739, 13.611], [-0.821, -1.934, 13.591], [-0.859, -7.193, 13.557], [-4.639, -4.599, 13.64], [-4.78, -9.749, 13.595], [-6.467, -7.153, 15.442], [-7.783, -4.474, 15.964], [-4.88, -9.744, 15.495], [-9.08, -12.24, 16.038], [-4.959, -4.568, 15.532], [-6.327, -12.417, 15.483], [-9.189, -7.112, 15.88], [-7.696, -9.748, 15.874], [-9.121, -5.454, 18.054], [-4.952, -13.331, 17.981], [-7.708, -8.055, 18.049], [-6.299, -10.735, 18.01], [-6.304, -5.54, 18.01], [-7.72, -13.266, 18.12], [-4.934, -8.092, 17.983], [-9.121, -10.58, 18.083], [-4.881, -6.39, 20.331], [-6.278, -14.183, 20.331], [-9.071, -8.988, 20.331], [-7.674, -11.585, 20.331], [-7.674, -6.39, 20.331], [-9.071, -14.183, 20.331], [-6.278, -8.987, 20.331], [-4.881, -11.585, 20.331], [-6.237, -7.23, 22.638], [-7.633, -4.633, 22.638], [-4.84, -9.828, 22.638], [-9.03, -12.426, 22.638], [-4.84, -4.633, 22.638], [-6.237, -12.426, 22.638], [-9.03, -7.23, 22.638], [-7.633, -9.828, 22.638]]}, "structure_relaxed_by_DFT": {"cell_angstrom": [[-5.586, 0.0, 0.0], [0.0, -10.391, 0.0], [0.0, 0.0, 28.138]], "elements": ["Zn", "Zn", "Zn", "Zn", "O", "O", "O", "O", "Zn", "Zn", "Zn", "Zn", "O", "O", "O", "O", "Zn", "Zn", "Zn", "Zn", "O", "O", "O", "O", "Zn", "Zn", "O", "O", "Zn", "Zn", "O", "O", "Zn", "Zn", "O", "O", "Zn", "Zn", "O", "O", "Zn", "Zn", "Zn", "Zn", "O", "O", "O", "O", "Ti", "Ti", "Ti", "Ti", "Al", "Al", "Al", "Al", "Ti", "Ti", "Ti", "Ti", "Al", "Al", "Al", "Al", "Ti", "Ti", "Ti", "Ti", "Al", "Al", "Al", "Al", "Ti", "Ti", "Ti", "Ti", "Al", "Al", "Al", "Al"], "positions_angstrom": [[-3.511, -0.114, 5.737], [-3.511, -5.309, 5.737], [-2.074, -2.711, 5.732], [-2.074, -7.906, 5.732], [-3.763, -1.941, 5.5], [-3.763, -7.137, 5.5], [-1.825, -4.538, 5.5], [-1.825, -9.733, 5.5], [-0.907, -10.369, 7.08], [-0.907, -5.173, 7.08], [-4.68, -2.575, 7.082], [-4.68, -7.77, 7.082], [-0.948, -1.95, 7.118], [-0.948, -7.146, 7.118], [-4.639, -4.547, 7.119], [-4.639, -9.743, 7.119], [-3.724, -0.002, 8.748], [-3.724, -5.197, 8.748], [-1.862, -2.6, 8.748], [-1.862, -7.795, 8.748], [-3.724, -1.973, 8.748], [-3.724, -7.169, 8.748], [-1.862, -4.571, 8.748], [-1.862, -9.767, 8.748], [-0.949, -0.045, 10.342], [-0.923, -5.196, 10.348], [-0.906, -2.007, 10.361], [-0.917, -7.17, 10.348], [-4.627, -2.62, 10.362], [-4.654, -7.82, 10.337], [-4.644, -4.593, 10.374], [-4.68, -9.788, 10.365], [-3.799, -10.444, 11.994], [-3.742, -5.203, 12.011], [-3.631, -2.0, 11.937], [-3.695, -7.187, 11.938], [-1.758, -2.615, 12.038], [-1.842, -7.815, 11.936], [-1.87, -4.593, 11.965], [-1.943, -9.772, 11.917], [-1.177, 0.044, 13.574], [-1.098, -5.152, 13.629], [-4.305, -2.627, 13.648], [-4.47, -7.736, 13.588], [-0.7, -1.906, 13.52], [-0.85, -7.214, 13.523], [-4.706, -4.631, 13.603], [-4.798, -9.758, 13.559], [-6.428, -7.19, 15.413], [-7.776, -4.437, 15.954], [-4.889, -9.698, 15.462], [-9.11, -12.214, 16.013], [-4.942, -4.559, 15.462], [-6.414, -12.465, 15.354], [-9.164, -7.113, 15.822], [-7.72, -9.752, 15.819], [-9.154, -5.442, 17.981], [-5.015, -13.311, 17.902], [-7.723, -8.029, 17.998], [-6.304, -10.72, 17.942], [-6.334, -5.523, 17.962], [-7.762, -13.233, 18.085], [-4.93, -8.066, 17.942], [-9.124, -10.54, 18.034], [-4.889, -6.363, 20.251], [-6.286, -14.157, 20.251], [-9.079, -8.961, 20.251], [-7.682, -11.559, 20.251], [-7.682, -6.363, 20.251], [-9.078, -14.156, 20.251], [-6.285, -8.961, 20.251], [-4.889, -11.559, 20.251], [-6.245, -7.204, 22.559], [-7.641, -4.606, 22.559], [-4.848, -9.802, 22.559], [-9.038, -12.4, 22.559], [-4.848, -4.606, 22.559], [-6.245, -12.4, 22.559], [-9.038, -7.204, 22.559], [-7.641, -9.802, 22.559]]}, "notes_on_the_results": {"known_limit": "The size of a negative barrier is unsure. Such a value says only that this method finds no barrier, with r²SCAN+rVV10's Fermi level above even HSE06's bulk conduction edge. Electrons can then enter the ceramic and bend its bands over 1 to 3 nm, so the value depends on the depth at which it's read, which here is the middle of a thin slab. On TiO₂ and titanates, and less so on NaTaO₃ and WO₃, a negative value may come more from the line-up than from bending, as it depends on which atoms place the edge. Which atoms place the edge correctly wasn't established.", "warnings": ["By PET-MAD's energies of known phases, these two would react, by 0.68 eV an atom. This is their contact before any new phase has grown."]}, "run_times": ["search of a film's placings with PET-MAD (80 atoms): 44 s on 16 vCPUs (Intel Xeon).", "r²SCAN+rVV10 relaxation of a slab, 5 runs (32 to 80 atoms): 38 to 414 s each on 16 vCPUs (AMD EPYC, Intel Xeon).", "r²SCAN+rVV10 levels of a slab (80 atoms): 46 s on 16 vCPUs (AMD EPYC)."]}